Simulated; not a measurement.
{"formula": "Ti4Ge3Si", "space_group": "P2_1/m", "property": "vacancy", "of": {"defect": "Ti vacancy", "site": ["Ti", "2e", 0.3672, 0.25, 0.0892], "charge": 0}, "method": {"name": "r²SCAN supercell, relaxed in a fixed cell", "program": "dft", "known_error": "In 25 pure metals the vacancy's energy was 0.3 eV from the measured one on average and up to 1.1 eV off; no alloy or metallic compound was checked, and of magnetic compounds only two oxides, whose O vacancies were 0.3 and 0.9 eV too high."}, "notes": ["It is in a supercell of 96 atoms that repeats every 10.2 Å.", "In the compound the chemical potential of Ti is at most its element's, and wherever it is lower, the vacancy costs less by as much.", "An element's sites are numbered in the order in which the structure lists them."], "structure": {"cell": {"a": 5.078, "b": 3.701, "c": 13.306, "beta": 90.22}, "sites": [["Ti", "2e", 0.1244, 0.25, 0.3367], ["Ti", "2e", 0.1334, 0.25, 0.8349], ["Ti", "2e", 0.3629, 0.25, 0.5926], ["Ti", "2e", 0.3672, 0.25, 0.0892], ["Ge", "2e", 0.6518, 0.25, 0.7735], ["Ge", "2e", 0.8376, 0.25, 0.5248], ["Ge", "2e", 0.8414, 0.25, 0.0261], ["Si", "2e", 0.6491, 0.25, 0.2731]], "relaxed_in": "r²SCAN", "starting_structure": "an ordered model of a disordered alloy, made by putting other elements into a structure from the Materials Project or the Crystallography Open Database and relaxing it with the learned potential PET-OMat"}, "values": {"formation_energy_with_its_atom_put_in_its_element_eV": 2.44, "the_same_with_no_atom_moved_eV": 2.8, "element_as": "ω-Ti (space group P6/mmm, lower in r²SCAN than its usual form)", "change_of_net_moment_muB": 0.0}, "ground_state": {"method": "r²SCAN", "program": "dft", "energy_above_hull_meV_per_atom": 32, "magnetic_order": "none"}, "notes_on_the_results": {"notes": ["Of the sites that DFT relaxed, the cheapest is Ti4.", "Relaxing moves the nearest atoms: 6 Ge by 0.02 to 0.29 Å inwards; 1 Si by under 0.01 Å.", "A learned potential (PET-OMat) gave DFT its first guesses, and found no other low minimum by pushing the atoms around this vacancy. Also relaxed: Ti3, 0.19 eV higher (its largest move is Ge's 0.23 Å); Ti2, 0.28 eV higher (its largest move is Ge's 0.16 Å); Ti1, 0.30 eV higher (its largest move is Ge's 0.14 Å). That comparison is only on the relaxation's coarser k-points."]}, "run_times": {"this_property": ["The learned potential PET-OMat, relaxations of a supercell with a vacancy (95 atoms, 4 defect positions): 70 s on 16 vCPUs (AMD EPYC).", "r²SCAN relaxation in a fixed cell, 5 runs (12 k-points, 4 steps): from 76 s (96 atoms) to 1.9 min (95 atoms) on 16 vCPUs (AMD EPYC), summing to 7.8 min.", "r²SCAN single point, 11 runs: from 23 s (16 atoms, 576 k-points) to 6.1 min (95 atoms, 96 k-points) on 16 vCPUs (AMD EPYC), summing to 30 min.", "r²SCAN single point (16 atoms, 72 k-points): 18 s on 4 vCPUs (Intel Xeon 6975P-C).", "r²SCAN single point, 3 runs (95 atoms, 12 k-points): 4 s each on one H100 GPU, summing to 12 s.", "Together these used 10 vCPU-hours and 12 s of an H100.", "Its runs, timed or not, include those on the perfect crystal, but not any shared ones behind its element's energy."]}}